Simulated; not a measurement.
{"layers_of": "Rh", "formula": "Rh", "series": "Only the coverage changes.", "face": "Rh(111)", "about": "Part of a network of reactions for the thermal atomic layer deposition of Rh on itself. The slab was cut from the crystal at rev-vdW-DF2's lattice (a = 3.811 Å), and is 6.6 Å thick, with its lowest 50% of atoms held. In rev-vdW-DF2's tests of this slab with Cl, CO and an adatom, a finer k-mesh than the energies' moved an energy of adsorption by up to 0.01 eV (0.6%), a wider cell (where the site was the same) by 0.04 eV (2.1%), and more held layers by 0.06 eV (3.0%), where the percentages are of those energies' mean size. The clean slab has no moment in rev-vdW-DF2, but r²SCAN+rVV10 has a magnetic state that is 3 meV an atom lower, which isn't used.", "method": "Plane-wave PAW DFT in our DFT code. rev-vdW-DF2 made the structures and vibrations, from starts that learned potentials proposed, and r²SCAN+rVV10, optB88-vdW and RPBE are single points on those structures. optB88-vdW is close kin to rev-vdW-DF2, so their agreement shows little. RPBE has no dispersion, so it binds large fragments too weakly, to the slab and to each other. A star marks what is adsorbed. Energies are electronic, with no zero-point energy unless they say so. PET-MAD ran with D3 dispersion. The slab is Rh64, with its lowest 32 atoms held, in a cell of 1.01 nm² by 22.5 Å, with a dipole correction. Its k-mesh is 2×2 shifted for structures and 3×3 shifted for energies, which are extrapolated from a Gaussian smearing of 0.2 eV. Each energy had a search for lower electronic states. rev-vdW-DF2's also tested for a magnet, and the other methods have spin only where it found one. Each layer is the lowest that was found with every copy whole and touching the slab, and with no atom of the slab over about 1.8 Å from its site. It has to repeat with the cell, so an order that doesn't fit is missed. Copies may not come within bonding distance, of about 1.25 single bonds, except by metal, Si or B atoms, or as bare P. Nothing here tests a layer against breaking up, or against a compound of the film.", "known_errors": ["Against 9 binding energies of H, O and small molecules on Ru, Rh and Ir, derived from measurements, the mean absolute error was 0.33 eV (29% of the mean size) in rev-vdW-DF2, 0.49 (43%) in r²SCAN+rVV10, 0.33 (29%) in optB88-vdW and 0.29 (25%) in RPBE. In rev-vdW-DF2, all of them were too strong. RPBE's error is mostly that of NH₃ and two alkanes, which it binds too weakly or not at all. In rev-vdW-DF2, 7 differences between them of over 0.2 eV (0.61 on average) were 25% off, and 100% had the right sign. So rev-vdW-DF2 missed our pass mark (0.2 eV and 25%, with differences under 50% off and 85% right in sign). Trends between faces are barely tested. No measured case had a halogen, a precursor or a large ligand, or was on Mo or a compound.", "Against the 7 densest layers seen in vacuum on Ru and Rh, the mean absolute error was 0.10 of a layer (17% of the mean size) in rev-vdW-DF2, 0.14 (23%) in r²SCAN+rVV10, 0.10 (17%) in optB88-vdW and 0.08 (14%) in RPBE. Ours end where one more molecule binds by under 30 kT, partly at assumed temperatures, and Cl's and Br's were 56% and 31% too dense in rev-vdW-DF2, though slow sticking may limit the measured ones. Against 2 measured falls of binding with coverage on Ru, the mean absolute error was 0.18 eV (41% of the mean size) in rev-vdW-DF2, 0.15 (34%) in r²SCAN+rVV10, 0.18 (40%) in optB88-vdW and 0.07 (16%) in RPBE. So rev-vdW-DF2 met our pass mark (20% in the layers, and 0.2 eV and 50% in the falls). No measured case was of a large ligand, or on Mo or a compound.", "For 42 random fragments and faces, a search twice as long from another seed differed by 0.010 eV a copy on average over 216 counts (4% of their mean change with coverage), and 0.24 at worst, where no atom of the slab had moved by over 0.8 Å. Where one had, it was 0.037 eV a copy on average over 69 counts (11% of their mean change with coverage), and 0.23 at worst.", "In 54 random cases with no spin in the narrower cells, VASP's r²SCAN+rVV10 gave the changes in a copy's mean energy with coverage within 0.011 eV of this program's on average (2.4% of their mean size), and 0.05 eV at worst."], "search": "At each count the learned potential PET-MAD began 64 to 96 relaxations, of ordered and random arrangements and of changes to the lowest. Another learned potential also ranked the lowest, with short anneals. DFT relaxed up to 4 of each count, and a lower one may exist.", "reaction": "Rh(solid) → Rh*", "how_to_read": "A further copy's energy is the mean for those added since the row before. Structures have z from the clean slab's highest atom. Only the last listed copy vibrates, with everything else still, and it needn't be a typical one.", "clean_face_in_rev-vdW-DF2": {"sides_Å": [[10.78, 0.0], [-5.39, 9.34]], "repeats_of_its_smallest_cell": 16, "work_function_eV": 5.43, "highest_atoms_Å": "Rh -0.01 0.00 -2.17; Rh -1.35 2.34 -2.17; Rh -2.70 4.67 -2.17; Rh -4.05 7.00 -2.17; Rh 2.69 0.00 -2.17; Rh 1.34 2.34 -2.17; Rh -0.01 4.67 -2.17; Rh -1.35 7.01 -2.17; Rh 5.38 0.00 -2.17; Rh 4.04 2.34 -2.17; Rh 2.69 4.67 -2.17; Rh 1.34 7.01 -2.17; Rh 8.08 0.00 -2.17; Rh 6.73 2.34 -2.17; Rh 5.38 4.67 -2.17; Rh 4.04 7.01 -2.17; Rh -0.01 1.56 0.00; Rh -1.35 3.89 0.00; Rh -2.70 6.23 0.00; Rh -4.05 8.56 0.00; Rh 2.69 1.56 0.00; Rh 1.34 3.89 0.00; Rh -0.01 6.23 0.00; Rh -1.36 8.56 0.00; Rh 5.38 1.56 0.00; Rh 4.04 3.89 0.00; Rh 2.69 6.23 0.00; Rh 1.34 8.56 0.00; Rh 8.08 1.56 0.00; Rh 6.73 3.89 0.00; Rh 5.38 6.23 0.00; Rh 4.03 8.56 0.00"}, "layers": [{"copies": 1, "per_nm²": 1.0, "each_further_copy_eV": {"rev-vdW-DF2": 1.55, "r²SCAN+rVV10": 1.62, "optB88-vdW": 1.47, "RPBE": 1.36, "range": "0.26 eV, 17% of their mean size (0.15 eV without RPBE)", "signs": "agree"}, "in_rev-vdW-DF2": {"copies_by_their_bonds": {"Rh to 3 Rh": 1}, "bonds_to_the_slab_Å": {"Rh–Rh": "2.46"}, "mean_bader_charge_e": 0.01, "work_function_eV": 5.03, "largest_move_of_a_slab_atom_Å": 0.11, "the_last_copy's_wavenumbers_cm-1": "89 92 185", "structure_Å": "Rh 0.01 9.33 1.87"}}, {"copies": 4, "per_nm²": 4.0, "each_further_copy_eV": {"rev-vdW-DF2": 0.74, "r²SCAN+rVV10": 0.81, "optB88-vdW": 0.7, "RPBE": 0.64, "range": "0.17 eV, 24% of their mean size (0.11 eV without RPBE)", "signs": "agree"}, "mean_of_all_copies_eV": {"rev-vdW-DF2": 0.94, "r²SCAN+rVV10": 1.01, "optB88-vdW": 0.89, "RPBE": 0.82}, "in_rev-vdW-DF2": {"copies_by_their_bonds": {"Rh to 3 Rh": 4}, "bonds_to_the_slab_Å": {"Rh–Rh": "2.54 to 2.62"}, "to_the_nearest_other_copy_Å": "2.60", "contacts_of_bonding_length_between_copies": {"Rh–Rh": 5}, "mean_bader_charge_e": -0.01, "work_function_eV": 4.83, "largest_move_of_a_slab_atom_Å": 0.07, "the_last_copy's_wavenumbers_cm-1": "124 132 163", "structure_Å": "Rh 5.38 3.24 2.06; Rh 4.09 5.49 2.05; Rh 5.39 7.74 2.05; Rh 6.69 5.48 2.06"}}, {"copies": 6, "per_nm²": 6.0, "each_further_copy_eV": {"rev-vdW-DF2": 0.37, "r²SCAN+rVV10": 0.37, "optB88-vdW": 0.34, "RPBE": 0.29, "range": "0.08 eV, 23% of their mean size (0.03 eV without RPBE)", "signs": "agree"}, "mean_of_all_copies_eV": {"rev-vdW-DF2": 0.75, "r²SCAN+rVV10": 0.79, "optB88-vdW": 0.71, "RPBE": 0.64}, "in_rev-vdW-DF2": {"copies_by_their_bonds": {"Rh to 3 Rh": 6}, "bonds_to_the_slab_Å": {"Rh–Rh": "2.55 to 2.67"}, "to_the_nearest_other_copy_Å": "2.56 to 2.57", "contacts_of_bonding_length_between_copies": {"Rh–Rh": 9}, "mean_bader_charge_e": -0.02, "work_function_eV": 4.78, "largest_move_of_a_slab_atom_Å": 0.08, "the_last_copy's_wavenumbers_cm-1": "117 127 175", "structure_Å": "Rh 5.39 3.26 2.10; Rh 4.06 5.46 2.10; Rh 5.39 7.76 2.10; Rh 6.72 5.46 2.10; Rh 2.82 7.71 2.10; Rh -2.83 7.71 2.10"}}, {"copies": 8, "per_nm²": 7.9, "each_further_copy_eV": {"rev-vdW-DF2": -0.16, "r²SCAN+rVV10": -0.13, "optB88-vdW": -0.16, "RPBE": -0.14, "range": "0.03 eV, 20% of their mean size (0.03 eV without RPBE)", "signs": "agree"}, "mean_of_all_copies_eV": {"rev-vdW-DF2": 0.52, "r²SCAN+rVV10": 0.56, "optB88-vdW": 0.49, "RPBE": 0.45}, "in_rev-vdW-DF2": {"copies_by_their_bonds": {"Rh to 3 Rh": 8}, "bonds_to_the_slab_Å": {"Rh–Rh": "2.59 to 2.63"}, "to_the_nearest_other_copy_Å": "2.61", "contacts_of_bonding_length_between_copies": {"Rh–Rh": 16}, "mean_bader_charge_e": -0.03, "work_function_eV": 5.02, "largest_move_of_a_slab_atom_Å": 0.09, "the_last_copy's_wavenumbers_cm-1": "132 143 161", "structure_Å": "Rh 5.36 7.76 2.12; Rh 8.06 3.09 2.12; Rh 4.10 5.48 2.13; Rh 5.45 3.14 2.13; Rh 6.71 5.43 2.13; Rh 2.76 7.81 2.13; Rh 6.80 0.81 2.13; Rh 9.41 0.76 2.12"}}, {"copies": 10, "per_nm²": 9.9, "each_further_copy_eV": {"rev-vdW-DF2": 0.05, "r²SCAN+rVV10": 0.03, "optB88-vdW": 0.03, "RPBE": 0.03, "range": "0.02 eV, of values near zero (0.02 eV without RPBE)", "signs": "too near zero to tell"}, "mean_of_all_copies_eV": {"rev-vdW-DF2": 0.43, "r²SCAN+rVV10": 0.46, "optB88-vdW": 0.4, "RPBE": 0.37}, "in_rev-vdW-DF2": {"copies_by_their_bonds": {"Rh to 3 Rh": 10}, "bonds_to_the_slab_Å": {"Rh–Rh": "2.59 to 2.68"}, "to_the_nearest_other_copy_Å": "2.59 to 2.69", "contacts_of_bonding_length_between_copies": {"Rh–Rh": 21}, "mean_bader_charge_e": -0.04, "work_function_eV": 5.02, "largest_move_of_a_slab_atom_Å": 0.08, "the_last_copy's_wavenumbers_cm-1": "138 141 162", "structure_Å": "Rh 4.04 5.45 2.18; Rh 2.71 7.72 2.15; Rh -2.71 7.78 2.13; Rh 5.34 3.15 2.15; Rh 1.41 5.47 2.15; Rh 2.75 3.15 2.15; Rh 0.01 7.77 2.13; Rh 4.04 0.80 2.13; Rh 5.38 7.71 2.15; Rh 6.68 5.47 2.15"}}, {"copies": 12, "per_nm²": 11.9, "each_further_copy_eV": {"rev-vdW-DF2": -0.5, "r²SCAN+rVV10": -0.5, "optB88-vdW": -0.48, "RPBE": -0.43, "range": "0.07 eV, 15% of their mean size (0.02 eV without RPBE)", "signs": "agree"}, "mean_of_all_copies_eV": {"rev-vdW-DF2": 0.28, "r²SCAN+rVV10": 0.3, "optB88-vdW": 0.25, "RPBE": 0.23}, "in_rev-vdW-DF2": {"copies_by_their_bonds": {"Rh to 3 Rh": 12}, "bonds_to_the_slab_Å": {"Rh–Rh": "2.59 to 2.68"}, "to_the_nearest_other_copy_Å": "2.61 to 2.67", "contacts_of_bonding_length_between_copies": {"Rh–Rh": 29}, "mean_bader_charge_e": -0.04, "work_function_eV": 5.19, "largest_move_of_a_slab_atom_Å": 0.1, "the_last_copy's_wavenumbers_cm-1": "132 144 164", "structure_Å": "Rh 4.07 5.43 2.19; Rh 2.68 7.77 2.17; Rh -2.70 7.78 2.17; Rh 5.39 3.10 2.17; Rh 1.35 5.46 2.17; Rh 2.76 3.17 2.16; Rh -0.02 7.79 2.20; Rh 4.04 0.78 2.17; Rh 5.37 7.69 2.16; Rh 6.75 5.45 2.17; Rh 6.67 0.73 2.16; Rh -1.34 5.53 2.16"}}, {"copies": 14, "per_nm²": 13.9, "each_further_copy_eV": {"rev-vdW-DF2": -0.59, "r²SCAN+rVV10": -0.63, "optB88-vdW": -0.56, "RPBE": -0.52, "range": "0.11 eV, 19% of their mean size (0.07 eV without RPBE)", "signs": "agree"}, "mean_of_all_copies_eV": {"rev-vdW-DF2": 0.15, "r²SCAN+rVV10": 0.17, "optB88-vdW": 0.14, "RPBE": 0.13}, "in_rev-vdW-DF2": {"copies_by_their_bonds": {"Rh to 3 Rh": 14}, "bonds_to_the_slab_Å": {"Rh–Rh": "2.58 to 2.68"}, "to_the_nearest_other_copy_Å": "2.63 to 2.67", "contacts_of_bonding_length_between_copies": {"Rh–Rh": 37}, "mean_bader_charge_e": -0.04, "work_function_eV": 5.28, "largest_move_of_a_slab_atom_Å": 0.1, "the_last_copy's_wavenumbers_cm-1": "133 152 158", "structure_Å": "Rh 0.03 7.78 2.19; Rh 0.00 3.13 2.21; Rh 4.04 0.80 2.19; Rh 5.39 3.09 2.20; Rh 6.74 5.35 2.18; Rh 2.69 3.13 2.21; Rh -1.34 5.43 2.19; Rh 4.04 5.43 2.18; Rh 8.09 3.09 2.20; Rh 1.34 5.46 2.22; Rh 1.34 0.87 2.18; Rh 6.74 0.76 2.21; Rh 9.42 0.80 2.19; Rh 2.67 7.78 2.19"}}, {"copies": 16, "per_nm²": 15.9, "each_further_copy_eV": {"rev-vdW-DF2": -1.12, "r²SCAN+rVV10": -1.17, "optB88-vdW": -1.04, "RPBE": -0.99, "range": "0.18 eV, 17% of their mean size (0.13 eV without RPBE)", "signs": "agree"}, "mean_of_all_copies_eV": {"rev-vdW-DF2": -0.01, "r²SCAN+rVV10": 0.0, "optB88-vdW": -0.01, "RPBE": -0.01}, "in_rev-vdW-DF2": {"copies_by_their_bonds": {"Rh to 3 Rh": 16}, "bonds_to_the_slab_Å": {"Rh–Rh": "2.66"}, "to_the_nearest_other_copy_Å": "2.69 to 2.70", "contacts_of_bonding_length_between_copies": {"Rh–Rh": 48}, "mean_bader_charge_e": -0.04, "work_function_eV": 5.45, "largest_move_of_a_slab_atom_Å": 0.06, "the_last_copy's_wavenumbers_cm-1": "148 152 152", "structure_Å": "Rh 2.69 3.11 2.22; Rh 6.74 0.78 2.22; Rh 4.04 0.78 2.22; Rh 4.04 5.45 2.22; Rh 6.74 5.45 2.22; Rh 5.39 7.78 2.22; Rh 0.00 7.78 2.22; Rh 1.35 5.45 2.22; Rh 2.69 7.78 2.22; Rh -1.35 5.45 2.22; Rh -2.70 7.78 2.22; Rh 8.08 3.11 2.22; Rh 0.00 3.11 2.22; Rh 9.43 0.78 2.22; Rh 5.39 3.11 2.22; Rh 1.34 0.78 2.22"}}], "denser_layers": "With 17 copies PET-MAD's relaxations left no such layer: a copy rose out of contact with the slab (32 starts). DFT didn't try that count. So the last row is where the search ended, and a real layer may saturate before or after it.", "unevenness": "In rev-vdW-DF2 these counts lie above patches of a thinner and a denser layer: 4 (3.80 eV a cell), 6 (4.55 eV a cell), 8 (4.24 eV a cell), 10 (4.36 eV a cell), 12 (3.38 eV a cell), 14 (2.22 eV a cell). Either the copies gather into islands, or the cell or the search missed a lower arrangement.", "whether_the_methods_agree_on_further_copies": {"margin_eV": 0.05, "on_each_member's_sign": {"agree": 7, "disagree": 0, "too_close_to_tell": 1}, "on_each_pair's_order": {"agree": 28, "disagree": 0}}, "run_times": ["a search for a fragment's layers with the learned potential PET-MAD (84 atoms): 607 s on 16 vCPUs (AMD EPYC).", "anneals by molecular dynamics, and relaxations with a learned potential, and not DFT, 8 runs (65 to 80 atoms): 87 to 208 s each on one shared H100.", "relaxations with a learned potential, and not DFT, 8 runs (65 to 80 atoms): 1 to 2 s each on one shared H100.", "rev-vdW-DF2 relaxation of a slab in our DFT code, 30 runs (64 to 80 atoms): 27 to 190 s each on 16 vCPUs (AMD EPYC).", "rev-vdW-DF2 single point on a slab in our DFT code, with a search for lower electronic states, 10 runs (64 to 80 atoms): 21 to 362 s each on 16 vCPUs (AMD EPYC).", "r²SCAN+rVV10 single point on a slab in our DFT code, with a search for lower electronic states, 9 runs (64 to 80 atoms): 90 to 128 s each on 16 vCPUs (AMD EPYC).", "optB88-vdW single point on a slab in our DFT code, with a search for lower electronic states, 9 runs (64 to 80 atoms): 32 to 51 s each on 16 vCPUs (AMD EPYC, Intel Xeon).", "RPBE single point on a slab in our DFT code, with a search for lower electronic states, 9 runs (64 to 80 atoms): 25 to 38 s each on 16 vCPUs (AMD EPYC).", "rev-vdW-DF2 force constants of an adsorbate by finite differences in our DFT code, 8 runs (65 to 80 atoms): 58 to 79 s each on 16 vCPUs (AMD EPYC)."]}